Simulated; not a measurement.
{"formula": "BaFe4O7", "space_group": "P6_3/m", "property": "Bader charges", "method": {"name": "r²SCAN+U (U = 2.5 eV on Fe), with Bader's analysis of the density", "program": "our DFT code", "known_error": "In our tests on over 100 crystals, our DFT code's and VASP's mean charges of an element differed by 0.01 e in the median, and by about 0.3 e at most, in perchlorates, where our DFT code's match a calculation with all the electrons."}, "notes": ["Sites are numbered by element in the order of the structure's list, and are given only where an element's atoms differ by 0.05 e or more.", "A Bader charge is not an oxidation state: in a salt it's usually smaller, and in an alloy it also counts how the atoms share the space.", "Our own script averages the atoms' charges, and gives any maximum of the density on a bond between two like atoms of a non-metal or metalloid to those atoms.", "The remaining notes are on the crystal's structure and ground state.", "In our tests on oxides, the gap in r²SCAN with a U missed measured ones by 0.5 eV on average, and was about as often too wide as too narrow.", "r²SCAN+U can choose the wrong magnetic order, or give one to a crystal that really has none."], "structure": {"cell": {"a": 5.163, "c": 13.837}, "sites": [["Ba", "2c", "1/3", "2/3", 0.25], ["Fe", "4e", 0, 0, 0.1157], ["Fe", "4f", "1/3", "2/3", 0.5084], ["O", "2a", 0, 0, 0.25], ["O", "12i", 0.0093, 0.3556, 0.0818]], "relaxed_in": "r²SCAN+U (U = 2.5 eV on Fe)", "starting_structure": "a measured one from the Crystallography Open Database"}, "values": {"mean_charges_e": {"Ba": 1.64, "Fe": 1.85, "O": -1.29}, "charges_of_unlike_sites_e": {"Fe1": 1.77, "Fe2": 1.92}, "mean_basin_volumes_Å3": {"Ba": 25.4, "Fe": 8.3, "O": 14.1}}, "ground_state": {"method": "r²SCAN+U", "program": "our DFT code", "energy_above_hull_meV_per_atom": 0, "magnetic_order": "antiferromagnetic"}, "run_times": {"this_property": ["Our DFT code, r²SCAN+U single point with Bader charges (24 atoms, 147 k-points, spin-polarised): 43 s on 16 vCPUs (AMD EPYC)."]}}